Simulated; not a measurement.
{"formula": "Pt9Al2Sn", "space_group": "P4/mmm", "property": "optical response and colour of a metal", "method": {"name": "r²SCAN", "program": "dft", "known_error": "In our tests on 21 metals, its reflectance near 633 nm missed the measured one by 4 percentage points in the median, but by 19 to 28 in copper, TiN and AuAl₂, and in an earlier test by 38 in VN."}, "notes": ["The spectrum is that of independent particles, without local fields or spin–orbit coupling. The free electrons' damping isn't calculated, but taken as 0.1 eV. The transitions between bands are smeared by 0.1 eV, and their lifetimes, which would smooth peaks and dips, are left out.", "A reflectance is a flat surface's at normal incidence, and the colour is that of its mirror reflection in daylight. They and ε are means over polarisations. The film is free-standing and has that mean ε, and the sunlight is AM1.5G. The sphere is far smaller than the wavelength, and a value for a range is a mean over photon energy.", "The lowest plasmon is taken as the first energy at which ε₁ rises through zero with an ε₂ under 2, or under 5 if that zero is sharp. The strongest peak of energy loss can lie far higher. Over 8 eV ε₁ often grazes zero, so the plasmon can be many eV wide, and another zero could have counted. Its energy hasn't been tested against measurement."], "structure": {"cell": {"a": 3.933, "c": 11.826}, "sites": [["Pt", "1a", 0, 0, 0], ["Pt", "2e", 0, 0.5, 0.5], ["Pt", "2g", 0, 0, 0.338], ["Pt", "4i", 0, 0.5, 0.1771], ["Al", "2h", 0.5, 0.5, 0.3382], ["Sn", "1c", 0.5, 0.5, 0]], "relaxed_in": "r²SCAN", "starting_structure": "a calculated one from the Alexandria database"}, "values": {"unscreened_plasma_energy_of_free_electrons_eV": 2.91, "least_unscreened_plasma_energy_over_polarisations_eV": 2.15, "polarisation_of_plasmon_and_onset": "across c", "lowest_plasmon_eV": 23.42, "interband_onset_eV": null, "reflectance_percent": {"450 nm": 64, "550 nm": 63, "633 nm": 64, "650 nm": 64}, "permittivity_at_633_nm": {"ε1": 6.5, "ε2": 45}, "interband_ε2": {"0.5 eV": 24, "0.75 eV": 18, "1 eV": 25, "1.25 eV": 31, "1.5 eV": 36, "2 eV": 43, "3 eV": 15, "5 eV": 8.1}, "colour_CIELAB": {"L*": 84, "a*": 0, "b*": -1, "C*": 1}, "sunlight_absorbed_by_an_opaque_piece_percent": 40, "daylight_through_a_10_nm_film_percent": 10, "width_of_hyperbolic_range_eV": 0.0, "absorption_of_a_small_sphere_in_water_um2_per_um3": {"400 to 700 nm": 9.6, "700 to 1350 nm": 2.3}, "mean_interband_ε2_from_800_to_2500_nm": 26}, "ground_state": {"method": "r²SCAN", "program": "dft", "energy_above_hull_meV_per_atom": 7, "magnetic_order": "none"}, "notes_on_the_results": {"notes": ["The free electrons' plasma energy is 2.91 eV (3.2 across c and 2.2 along c). The plasmon is given for light polarised across c, where the crystal conducts best. That polarisation's ε₁ first rises through zero at 0.53 eV, but with an ε₂ of 23 that is too damped to count as a plasmon. The lowest zero that is sharp, or has little loss, is the plasmon at 23.42 eV.", "Up to 8 eV, the mean ε₂ of the transitions between bands has a local peak of 47 at 1.9 eV. For light polarised across c, the ε₂ of the transitions between bands is already over 1 at 0.3 eV, the lowest energy that is looked at, so no onset is given. A clear window, in which it stays under 1 just above the plasmon, is looked for only where the plasmon lies under 5 eV.", "The absorption of a small sphere of it in water has no strong, clear peak between 0.5 and 5 eV, but rises to 60 μm² per μm³ by 5 eV. The sphere's plasmon needs ε₁ near −3.5 and a small ε₂.", "From 7.72 eV to 7.86 eV, ε₁ is negative for one polarisation and positive for another, and that is the widest of several such stretches. But to count as hyperbolic it has to be larger in size than ε₂ in both, and no such range is 0.05 eV wide. Within that stretch it comes nearest at 7.81 eV, where ε is 0.11 + 6.6i across c and −0.10 + 6.3i along c.", "The remaining notes are on the crystal's structure and ground state.", "Spin–orbit coupling takes the ground state's density of states at the Fermi level from 0.54 to 0.41 per eV per atom."]}, "run_times": {"this_property": ["r²SCAN single point with independent-particle optics (12 atoms, 324 k-points, 162-point k-mesh for the optics, 193 bands, k·p interpolation between the k-points): 3.0 min on 4 vCPUs (Intel Xeon)."]}}